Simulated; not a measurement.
{"formula": "Be2SeS", "space_group": "I-42d", "property": "self-trapping of a carrier as a small polaron", "of": {"carrier": "hole"}, "method": {"name": "r²SCAN supercell at one k-point, searched from several distortions in PBEsol, with the carrier's self-interaction avoided by taking its energy from an orbital of the distorted, neutral cell and its forces from a run with a twentieth of it", "program": "VASP 6.6.1, with our DFT code for the permittivities", "known_error": "In 34 cases in oxides and halides, of which only three were free holes, it agreed with measurement on whether a carrier traps itself."}, "notes": ["A starting distortion around a single atom was calculated for Se and S, and for no other element.", "The remaining notes are on the crystal's structure and ground state.", "The gap in r²SCAN is typically 20 to 30% too narrow, by our tests."], "structure": {"cell": {"a": 5.015, "c": 10.022}, "sites": [["Be", "8d", 0.268, 0.25, 0.125], ["Se", "4a", 0, 0, 0], ["S", "4b", 0, 0, 0.5]], "relaxed_in": "r²SCAN", "starting_structure": "a calculated one from the Alexandria database"}, "values": {"trapping_energy_eV": 0.0}, "ground_state": {"method": "r²SCAN", "program": "our DFT code", "energy_above_hull_meV_per_atom": 10, "magnetic_order": "none"}, "notes_on_the_results": {"notes": ["The supercell has 64 atoms, and its images lie 10.0 Å apart. In that cell, at one mean-value k-point, away from Γ, VASP relaxed four starting distortions with PBEsol, in which none bound the hole, and then the likeliest of them with r²SCAN. In r²SCAN, at that k-point, the undistorted cell's highest filled orbital is 54% on Se, 33% on S and 13% on Be, counting only what lies within spheres about the atoms.", "No self-trapped hole was found. From the likeliest starting structure it spread too far to count as localised in both functionals, even when the forces that it exerts on the atoms were artificially increased. So the trapping energy is given as 0. A large polaron, wider than the cell, isn't ruled out."]}, "run_times": {"this_property": ["Our DFT code, r²SCAN single point (8 atoms, 75 k-points): 5 s on 4 vCPUs (Intel Xeon).", "Our DFT code, r²SCAN DFPT Γ-point phonons, permittivity and Born charges with their ground state (8 atoms, 75 k-points, further k-points of its own for the field's response): 25 s on 4 vCPUs (AMD EPYC)."]}}